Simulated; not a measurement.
{"formula": "Ba5Ag", "space_group": "P4/mmm", "property": "Bader charges", "method": {"name": "r²SCAN, with Bader's analysis of the density", "program": "our DFT code", "known_error": "In our tests on over 100 crystals, our DFT code's and VASP's mean charges of an element differed by 0.01 e in the median, and by about 0.3 e at most, in perchlorates, where our DFT code's match a calculation with all the electrons."}, "notes": ["Sites are numbered by element in the order of the structure's list, and are given only where an element's atoms differ by 0.05 e or more.", "A Bader charge is not an oxidation state: in a salt it's usually smaller, and in an alloy it also counts how the atoms share the space.", "Our own script averages the atoms' charges, and gives any maximum of the density on a bond between two like atoms of a non-metal or metalloid to those atoms.", "Electrons between the atoms, as in an electride, count as an atom's unless the density has a maximum there."], "caution": "The crystal's structure or ground state is in some doubt; see the notes after the results.", "values": {"mean_charges_e": {"Ba": 0.29, "Ag": -1.46}, "charges_of_unlike_sites_e": {"Ba1": 0.07, "Ba2": 0.76, "Ba3": -0.07}, "mean_basin_volumes_Å3": {"Ba": 56.6, "Ag": 46.2}}, "structure": {"cell": {"a": 4.247, "c": 18.25}, "sites": [["Ba", "1a", 0, 0, 0], ["Ba", "2g", 0, 0, 0.3946], ["Ba", "2h", 0.5, 0.5, 0.1948], ["Ag", "1d", 0.5, 0.5, 0.5]], "relaxed_in": "r²SCAN", "starting_structure": "a calculated one from the Alexandria database"}, "ground_state": {"method": "r²SCAN", "program": "our DFT code", "energy_above_hull_meV_per_atom": 10, "magnetic_order": "antiferromagnetic"}, "notes_on_the_results": {"notes": ["The remaining notes are on the crystal's structure and ground state.", "Only some starts reach its moments, and DFT often gives such a metal moments that the real one lacks, so this one's may not be real.", "In its magnetic order, a distortion shifts atoms by up to 0.06 Å, which is averaged out in the structure that is given."]}, "run_times": {"this_property": ["Our DFT code, r²SCAN single point with Bader charges, 2 runs (12 atoms, 144 k-points, spin-polarised): 4.2 to 6.9 min each on 16 vCPUs (AMD EPYC)."]}}